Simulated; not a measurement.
{"formula": "Th3P2N2", "space_group": "R-3m", "property": "spin–orbit splittings at the band edges", "method": {"name": "r²SCAN with spin–orbit coupling", "program": "dft", "known_error": "In our tests on 11 semiconductors with no atom heavier than tellurium, r²SCAN's split-off energies were typically 5% under the measured ones (in Carrier and Wei, arXiv:cond-mat/0403409), while its gaps are usually too narrow, and its spin splittings have had only one test against measurement (Sakano et al., arXiv:1205.3005)."}, "notes": ["The bands, and so the gap, were made self-consistent with spin–orbit coupling, with no atom moved.", "The crystal has an inversion, which with time reversal keeps every level twofold, so no band's spins are split.", "Coordinates of k are in the reciprocal axes of the conventional cell.", "The remaining notes are on the crystal's structure and ground state.", "The gap in r²SCAN is typically 20 to 30% too narrow, by our tests."], "structure": {"cell": {"a": 4.091, "c": 31.369}, "sites": [["Th", "3a", 0, 0, 0], ["Th", "6c", 0, 0, 0.2129], ["P", "6c", 0, 0, 0.3861], ["N", "6c", 0, 0, 0.1378]], "relaxed_in": "r²SCAN", "starting_structure": "a calculated one, made by putting other elements into a structure from the Materials Project or the Crystallography Open Database and relaxing it with the learned potential PET-OMat"}, "values": {"r²SCAN_gap_without_the_coupling_eV": 1.17, "r²SCAN_gap_with_the_coupling_eV": 1.12, "valence_top_at": "near k = (0.33, 0.33, 0.33)", "conduction_bottom_at": "zone-boundary point k = (0, 0.5, 1)", "valence_split_off_energy_eV": 0.14, "valence_spin_splitting_meV": 0, "valence_spin_splitting_coefficient_α_eV_Å": 0, "conduction_spin_splitting_meV": 0, "conduction_spin_splitting_coefficient_α_eV_Å": 0}, "ground_state": {"method": "r²SCAN", "program": "dft", "energy_above_hull_meV_per_atom": 0, "magnetic_order": "none"}, "notes_on_the_results": {"notes": ["Without the coupling, the valence edge at Γ has three levels within 244 meV. With it, the second pair of levels there lies 208 meV lower than the first, and the third 320 meV lower. That fits one threefold level which the crystal field has split, with a split-off energy of 144 meV, though the levels' orbitals weren't examined.", "Without the coupling, the conduction edge isn't a threefold level that lies clear of the other bands, so it gets no split-off energy."]}, "run_times": {"this_property": ["r²SCAN+SOC single point with band energies (7 atoms, 100 k-points, with a search for the band edges over many further k-points): 8 s on 16 vCPUs (Intel Xeon)."]}}